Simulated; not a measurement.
{"formula": "Ta2S", "space_group": "P4/nmm", "property": "band gap", "method": {"name": "HSE06, without phonons or spin–orbit coupling", "program": "dft", "known_error": "In our tests HSE06 closed several narrow gaps, of up to 0.3 eV, and an optical one of 0.75 eV. A zero can also be false where the real crystal has a lower symmetry."}, "notes": ["The calculation keeps the crystal's symmetry, so it could miss a gap that needs orbitals or charges to order, or atoms to pair."], "values": {"band_gap_eV": 0.0, "band_gap_with_spin_orbit_eV": null}, "structure": {"origin_choice": 2, "cell": {"a": 3.309, "c": 9.259}, "sites": [["Ta", "2c", 0.25, 0.25, 0.0839], ["Ta", "2c", 0.25, 0.25, 0.7314], ["S", "2c", 0.25, 0.25, 0.3733]], "relaxed_in": "r²SCAN+rVV10", "starting_structure": "a calculated one from the Alexandria database"}, "ground_state": {"method": "r²SCAN+rVV10", "program": "dft", "energy_above_hull_meV_per_atom": 50, "band_gap_eV": 0.0, "band_gap_with_spin_orbit_eV": 0.0, "magnetic_order": "none"}, "notes_on_the_results": {"notes": ["HSE06 with spin–orbit coupling wasn't run, since so plain a metal would have no gap with it either.", "The remaining notes are on the crystal's structure and ground state.", "Another structure of this formula, a measured one (COD 2106954) in space group Pbcm, lies 28 meV per atom below the crystal.", "Spin–orbit coupling takes the ground state's density of states at the Fermi level from 0.61 to 0.48 per eV per atom."]}, "run_times": {"this_property": ["HSE06 single point with band energies (6 atoms, 128 k-points, bands at 10 k-points): 72 s on 16 vCPUs (AMD EPYC).", "HSE06 single point (6 atoms, 128 k-points): 15 s on 16 vCPUs (AMD EPYC).", "Together these used 23 vCPU-minutes."]}}